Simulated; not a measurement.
{"formula": "GaNb4S8", "space_group": "F-43m", "property": "vacancy", "of": {"defect": "S vacancy", "site": ["S", "16e", 0.1324, 0.1324, 0.1324], "charge": 0}, "method": {"name": "r²SCAN supercell, relaxed in a fixed cell", "program": "dft", "known_error": "In 25 pure metals the vacancy's energy was 0.3 eV from the measured one on average and up to 1.1 eV off; no alloy or metallic compound was checked, and of magnetic compounds only two oxides, whose O vacancies were 0.3 and 0.9 eV too high."}, "notes": ["It is in a supercell of 52 atoms that repeats every 10.0 Å.", "In the compound the chemical potential of S is at most its element's, and wherever it is lower, the vacancy costs less by as much.", "An element's sites are numbered in the order in which the structure lists them."], "caution": "Some of these results are doubtful; see the notes after them.", "structure": {"cell": {"a": 10.033}, "sites": [["Ga", "4a", 0, 0, 0], ["Nb", "16e", 0.3949, 0.3949, 0.3949], ["S", "16e", 0.1324, 0.1324, 0.1324], ["S", "16e", 0.6318, 0.6318, 0.6318]], "relaxed_in": "r²SCAN", "starting_structure": "a measured one from the Crystallography Open Database"}, "values": {"formation_energy_with_its_atom_put_in_its_element_eV": 3.04, "the_same_with_no_atom_moved_eV": 3.96, "element_as": "orthorhombic S₈ (space group Fddd)", "change_of_net_moment_muB": null}, "ground_state": {"method": "r²SCAN", "program": "dft", "energy_above_hull_meV_per_atom": 22, "magnetic_order": "none"}, "notes_on_the_results": {"notes": ["Of the sites that DFT relaxed, the cheapest is S1.", "Relaxing moves the nearest atoms: 1 Ga by 0.68 Å inwards; 3 Nb by 0.15 Å outwards.", "The vacancy is set against the supercell relaxed without it, which lies 0.07 eV under the undistorted crystal. A learned potential (PET-OMat) gave DFT its first guesses, and found no other low minimum by pushing the atoms around this vacancy. From the undistorted crystal, DFT reached the same energy. Also relaxed: S2, 0.45 eV higher (its largest move is Nb's 0.17 Å). That comparison is only on the relaxation's coarser k-points.", "It came out with a moment of 1.8 μB, which isn't settled, since r²SCAN gives false moments to some non-magnetic metals."]}, "run_times": {"this_property": ["The learned potential PET-OMat, relaxations of a supercell with a vacancy (51 atoms, 2 defect positions): 30 s on 16 vCPUs (AMD EPYC).", "r²SCAN relaxation in a fixed cell, 8 runs (3×3×3 k-mesh): from 32 s (51 atoms, 8 steps) to 2.2 min (51 atoms, spin-polarised, 4 steps) on 16 vCPUs, summing to 10 min.", "r²SCAN single point, 18 runs: from 28 s to 11 min (both of those: 51 atoms, 3×3×3 k-mesh, spin-polarised) on 16 vCPUs, summing to 39 min.", "r²SCAN single point, 2 runs (13 atoms): 11 s (108 k-points) and 16 s (8×8×8 k-mesh) on 4 vCPUs.", "Together these used 13 vCPU-hours.", "Its runs, timed or not, include those on the perfect crystal, but not any shared ones behind its element's energy."]}}